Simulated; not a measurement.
{"material": "amorphous Hf₆₀Mg₂₃Ti₁₂Si₅ oxide", "family": "amorphous high-κ oxides", "design": {"base": "Hf", "second": "Si", "second_percent": 5, "third": "Mg", "third_percent": 23, "fourth": "Ti", "fourth_percent": 12, "nitrogen": 0}, "nominal_atomic_percent": {"Hf": 21.66, "Mg": 8.3, "O": 63.9, "Si": 1.81, "Ti": 4.33}, "method": "One cell of this glass, which learned potentials quenched from the melt and DFT then relaxed. One cell's values scatter about the glass's. Springs kept the hot anions from pairing. So fast a quench leaves more disorder than a real glass has, and the composition may really crystallise or unmix. VASP then calculated the cells in r²SCAN+rVV10 at one k-point, without spin. A cell counts as relaxed if no force is over 0.15 eV/Å. A learned potential proposes how the ions follow a strain or a field, and directions in which it slides are pinned. That can leave one cell's modulus a fifth too high. The moduli are Voigt's averages, an upper bound. Neighbours are counted within 1.32 times the cation's usual distance to its three nearest anions, and their means are over the cations. The mean bond length averages each kind of bond's median. The formation energy is from the elements' crystals and molecules, whose runs had their own cutoff and k-meshes, with no correction. The electrons' responses are plain r²SCAN's. The spectrum is of independent electrons on a finer mesh, with the empty bands raised by HSE06's shift. Tauc's line is fitted where α is 30,000 to 200,000 per cm, and no gap is given where it ends well below the cells' lowest transitions. The index is at 633 nm, from ε∞ in a finite field, with that spectrum's dispersion.", "check_against_measurements": {"summary": "Against measurements on dense films and bulk glasses of oxides and oxynitrides, this method's mean error, and its root-mean-square error in a change, were: density 1% low and 5% (45 cases); Young's modulus 18% low and 21% (29 cases); index 1% high and 3% (34 cases); dielectric constant κ 3% low and 37% (76 cases); Tauc gap 13% low and 23% (31 cases, and 1 with no value). Over amorphous materials of all sorts, they were 1% high and 2% for 50 bond lengths, and 1% high and 13% for 53 coordination numbers. No formation energy or thermal conductivity was compared.", "properties": {"density": {"bar": "met", "least_change_taken_as_resolved": "12%"}, "Young's modulus": {"bar": "missed, with an error in a change of 21% (23% among films), against a bar of 11% and 64% for predicting no change", "least_change_taken_as_resolved": "26%"}, "refractive index": {"bar": "missed, with an error in a change of 4.1% among films, against a bar of 3.5% and 19% for predicting no change", "least_change_taken_as_resolved": "7%"}, "dielectric constant κ": {"bar": "missed, with an error in a change of 37% (45% among films), against a bar of 15% and 90% for predicting no change", "least_change_taken_as_resolved": "57%"}, "Tauc gap": {"bar": "missed, with an error in a change of 23%, against a bar of 9% and 39% for predicting no change", "least_change_taken_as_resolved": "26%"}, "mean bond length": {"bar": "missed, with an error in a change of 2.7% among films, against a bar of 2% and 22% for predicting no change", "least_change_taken_as_resolved": "4%"}, "mean coordination number": {"bar": "missed, with an error in a change of 13% (15% among films), against a bar of 10% and 69% for predicting no change", "least_change_taken_as_resolved": "17%"}}}, "atoms_in_the_cell": {"Hf": 22, "Mg": 8, "O": 64, "Si": 2, "Ti": 4}, "density_g_per_cm3": 7.646, "youngs_modulus_gpa": 123.223, "mean_coordination": 6.028, "mean_bond_length_angstrom": 2.069, "formation_energy_ev_per_atom": -3.518, "static_dielectric_constant": 17.068, "refractive_index": 2.041, "bulk_modulus_gpa": 111.71, "shear_modulus_gpa": 46.812, "electronic_dielectric_constant": 4.041, "hse06_gap_between_levels_at_gamma_ev": 4.583, "failures": [], "structure_from_the_learned_potential": {"cubic_cell_side_angstrom": 10.564, "positions_angstrom": {"Hf": [[8.822, 6.022, 3.146], [6.711, 4.595, 0.18], [9.326, 2.947, 1.848], [9.952, 5.219, 10.128], [5.066, 5.657, 3.013], [10.461, 8.208, 1.127], [4.98, 4.45, 7.991], [6.551, 3.092, 4.671], [3.91, 10.407, 8.353], [8.864, 8.582, 8.381], [0.327, 6.512, 5.723], [6.767, 8.248, 1.135], [5.679, 7.675, 8.586], [4.649, 9.957, 3.24], [9.245, 1.194, 6.758], [8.636, 4.226, 7.341], [6.865, 6.447, 5.639], [6.389, 0.108, 6.342], [1.749, 4.286, 7.768], [1.462, 7.472, 8.738], [3.595, 7.637, 6.025], [0.486, 3.015, 4.659]], "Mg": [[1.465, 0.832, 1.83], [1.393, 10.304, 6.588], [7.804, 9.37, 3.875], [3.271, 8.827, 0.7], [7.044, 1.601, 9.217], [3.733, 2.911, 2.781], [10.312, 0.105, 4.118], [1.481, 2.485, 10.058]], "O": [[8.602, 7.686, 1.761], [0.985, 2.636, 8.177], [2.567, 2.421, 4.466], [2.786, 10.073, 2.357], [10.362, 7.046, 3.867], [0.021, 3.518, 0.411], [5.578, 1.087, 0.115], [2.927, 7.161, 10.198], [0.452, 1.015, 0.168], [6.273, 6.25, 1.459], [4.826, 3.952, 3.994], [5.01, 1.315, 2.753], [5.529, 0.89, 7.991], [8.704, 10.407, 5.201], [1.121, 4.599, 5.731], [4.897, 8.443, 1.94], [3.124, 1.146, 9.603], [5.331, 3.519, 1.252], [8.601, 2.425, 8.259], [7.572, 2.343, 3.097], [3.427, 3.812, 9.23], [1.313, 9.21, 10.126], [5.001, 6.826, 4.615], [5.068, 8.996, 7.041], [6.064, 9.738, 4.627], [3.004, 0.877, 6.698], [9.895, 4.22, 3.388], [2.168, 7.051, 4.701], [9.369, 9.61, 10.268], [7.258, 8.138, 9.787], [8.473, 4.842, 1.3], [0.194, 9.619, 2.498], [4.648, 9.037, 9.707], [0.088, 1.775, 2.964], [7.822, 2.31, 0.543], [3.296, 5.298, 2.072], [10.43, 7.871, 7.23], [7.051, 5.043, 3.928], [5.955, 3.277, 9.256], [10.336, 5.119, 7.94], [1.434, 5.392, 9.67], [5.027, 1.716, 5.378], [7.35, 1.82, 6.044], [0.85, 9.309, 4.994], [2.233, 6.419, 7.192], [8.884, 5.788, 5.751], [7.617, 7.482, 4.109], [2.522, 8.918, 7.593], [10.105, 7.308, 9.682], [7.035, 10.113, 2.064], [2.792, 2.43, 1.143], [3.419, 9.189, 4.65], [4.952, 6.385, 7.079], [1.886, 7.729, 1.837], [0.207, 6.117, 1.272], [5.528, 5.82, 9.466], [9.411, 3.101, 5.847], [6.633, 4.433, 6.537], [8.116, 4.981, 9.246], [0.412, 1.217, 5.659], [10.532, 10.462, 8.142], [7.912, 10.285, 7.756], [7.409, 7.53, 7.334], [3.568, 3.547, 6.691]], "Si": [[0.163, 10.372, 9.769], [3.508, 2.138, 5.798]], "Ti": [[6.53, 1.38, 1.664], [1.791, 8.64, 3.659], [2.133, 6.072, 0.915], [4.213, 2.463, 10.441]]}}, "structure_relaxed_by_dft": {"cubic_cell_side_angstrom": 10.541, "positions_angstrom": {"Hf": [[8.8, 6.004, 3.13], [6.701, 4.574, 0.176], [9.31, 2.941, 1.832], [9.922, 5.214, 10.094], [5.064, 5.638, 3.009], [10.432, 8.19, 1.138], [4.971, 4.438, 7.966], [6.547, 3.083, 4.673], [3.914, 10.378, 8.33], [8.84, 8.556, 8.372], [0.32, 6.513, 5.702], [6.737, 8.223, 1.128], [5.666, 7.647, 8.57], [4.637, 9.937, 3.235], [9.247, 1.211, 6.773], [8.618, 4.234, 7.315], [6.845, 6.441, 5.618], [6.411, 0.092, 6.323], [1.752, 4.285, 7.742], [1.457, 7.45, 8.723], [3.585, 7.615, 6.015], [0.486, 3.016, 4.645]], "Mg": [[1.465, 0.844, 1.839], [1.398, 10.279, 6.573], [7.781, 9.348, 3.851], [3.262, 8.8, 0.714], [7.029, 1.591, 9.192], [3.729, 2.924, 2.763], [10.277, 0.096, 4.13], [1.475, 2.481, 10.018]], "O": [[8.572, 7.672, 1.749], [0.962, 2.63, 8.127], [2.56, 2.409, 4.448], [2.782, 10.06, 2.347], [10.336, 7.046, 3.838], [0.02, 3.512, 0.386], [5.557, 1.092, 0.115], [2.923, 7.141, 10.186], [0.457, 1.018, 0.18], [6.266, 6.228, 1.451], [4.819, 3.938, 3.997], [4.996, 1.326, 2.752], [5.529, 0.88, 7.968], [8.657, 10.37, 5.22], [1.111, 4.6, 5.71], [4.876, 8.396, 1.965], [3.11, 1.152, 9.569], [5.312, 3.519, 1.258], [8.586, 2.441, 8.253], [7.566, 2.337, 3.086], [3.4, 3.81, 9.197], [1.317, 9.184, 10.111], [4.989, 6.809, 4.61], [5.057, 8.973, 7.027], [6.047, 9.694, 4.617], [3.011, 0.861, 6.681], [9.882, 4.212, 3.367], [2.16, 7.026, 4.688], [9.352, 9.59, 10.263], [7.251, 8.105, 9.763], [8.461, 4.839, 1.287], [0.191, 9.604, 2.509], [4.655, 9.009, 9.708], [0.072, 1.766, 2.957], [7.785, 2.34, 0.531], [3.288, 5.273, 2.08], [10.403, 7.849, 7.225], [7.038, 5.026, 3.912], [5.925, 3.257, 9.23], [10.314, 5.123, 7.916], [1.43, 5.384, 9.64], [5.032, 1.695, 5.356], [7.345, 1.822, 6.045], [0.829, 9.265, 5.005], [2.228, 6.398, 7.176], [8.865, 5.784, 5.724], [7.59, 7.463, 4.082], [2.522, 8.889, 7.574], [10.079, 7.296, 9.669], [6.995, 10.089, 2.056], [2.777, 2.432, 1.137], [3.401, 9.164, 4.64], [4.937, 6.367, 7.065], [1.887, 7.714, 1.843], [0.21, 6.107, 1.265], [5.518, 5.797, 9.447], [9.383, 3.102, 5.821], [6.616, 4.426, 6.516], [8.084, 4.978, 9.21], [0.415, 1.208, 5.641], [10.529, 10.443, 8.129], [7.911, 10.279, 7.769], [7.39, 7.522, 7.305], [3.563, 3.527, 6.669]], "Si": [[0.169, 10.351, 9.755], [3.512, 2.123, 5.773]], "Ti": [[6.508, 1.393, 1.67], [1.777, 8.614, 3.658], [2.132, 6.051, 0.92], [4.198, 2.455, 10.406]]}}, "run_times": ["melt and quench on the learned potential PET-MAD-S 1.6 (with VASP's single points, to correct its pressure), 6 runs (97 to 102 atoms): 5,186 to 7,651 s each on 4 vCPUs (AMD EPYC).", "r²SCAN+rVV10 relaxation in VASP, 6 runs (97 to 102 atoms): 378 to 1,944 s each on 16 vCPUs (AMD EPYC, Intel Xeon).", "r²SCAN response to a field in VASP, 4 runs (97 to 102 atoms): 788 to 1,543 s each on 16 vCPUs (AMD EPYC, Intel Xeon).", "r²SCAN+rVV10 force constants in VASP, 4 runs (97 to 102 atoms): 748 to 961 s each on 16 vCPUs (AMD EPYC).", "r²SCAN+rVV10 elastic constants in VASP, 6 runs (97 to 102 atoms): 802 to 1,901 s each on 16 vCPUs (AMD EPYC, Intel Xeon).", "HSE06 levels in VASP, 4 runs (97 to 102 atoms): 127 to 224 s each on 16 vCPUs (AMD EPYC, Intel Xeon).", "r²SCAN optical spectrum in VASP, 4 runs (97 to 102 atoms): 466 to 916 s each on 16 vCPUs (AMD EPYC, Intel Xeon)."]}